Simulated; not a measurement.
{"material": "amorphous Si₀.₆Nb₀.₄O₂.₂ on GaN", "family": "amorphous insulators on GaN and silicon carbide", "design": {"channel": "GaN", "host": "Si", "guest": "Nb", "share": 0.4, "nitrogen": 0}, "what": "one cell of amorphous Si₀.₆Nb₀.₄O₂.₂", "formula": "Nb14O77Si21", "method": "Quenched from the melt with the learned potential PET-MAD, which also gave the vibrations, and relaxed with its cell in r²SCAN (our DFT code). The gap with vibrations is from one snapshot, so its difference from the gap at rest is noisy. A gap is at Γ. It passes over one filled level for every 20 anions, and up to as many empty ones that are spread over fewer than ten atoms. The optical permittivity is from r²SCAN in VASP.", "check_against_measurements": {"summary": "Barriers for holes were compared with 18 photoemission values from three groups, mostly of simple oxides on GaN. A change of insulator within one group's values was 0.63 eV off, against 1.03 eV for predicting no change, but among the metal oxides alone it was hardly better than predicting no change. Barriers for electrons failed the same check (1.6 eV off, no better than no change), and oxynitrides, the interface's own dipole and the other properties are unchecked.", "properties": {"barrier for holes": {"bar": "missed, with an error in a change of 0.63 eV, where 0.5 was allowed and predicting no change gives 1.03", "least_change_taken_as_resolved": "0.65 eV"}}, "failed": {"barrier for electrons": "an error in a change of 1.63 eV, against a bar of 0.50 and 1.60 for predicting no change"}}, "known_limit": "Against 12 measured cases on GaN and SiC, ten of this method's conduction edges were within about 0.8 eV, as often high as low. MgO's was about 3 eV too low, and that of an oxide of Al and Ti 1.5 eV too high. So a change in the barrier for electrons between insulators was no better than predicting none.", "caveats": ["By our own rule, a cell is partly crystallised if its cations' strongest Bragg peak is over half a perfect crystal's. Glassy ones have 0.15 to 0.4 of it, and some lie between.", "The hybrid's gaps of these glasses can miss those of real films by about 2 eV either way. Silica's is 9.9 eV against a measured 8.9 (Afanas'ev and Stesmans, 2000), and MgO's barriers on GaN are 2.3 eV for holes and 0.1 for electrons, against a measured 1.2 and 2.8 (Supardan and colleagues, 2019)."], "quench_ps": 13.8, "partly_crystallised": false, "density_g_cm3": 2.786, "optical_permittivity_zz": 2.732, "gap_ev": {"r2scan": 3.916, "hse06": 5.021, "dielectric_dependent_pbe0": 6.915, "dielectric_dependent_pbe0_with_vibrations": 6.74}, "cations": {"Nb": {"anions_around": 5.286, "median_bond_angstrom": 1.935}, "Si": {"anions_around": 4.0, "median_bond_angstrom": 1.619}}, "largest_force_left_ev_angstrom": 0.041, "structure_from_learned_potential": {"lattice_angstrom": [[12.367, 0.0, 0.0], [0.0, 12.367, 0.0], [0.0, 0.0, 12.367]], "sites_fractional": [["O", 0.8212, 0.0121, 0.149], ["O", 0.908, 0.1514, 0.3], ["O", 0.2284, 0.1332, 0.5517], ["Si", 0.2182, 0.4623, 0.8824], ["O", 0.529, 0.4392, 0.914], ["Si", 0.2477, 0.2325, 0.9388], ["Si", 0.5703, 0.4136, 0.0358], ["O", 0.8726, 0.5027, 0.5496], ["O", 0.8409, 0.0907, 0.4978], ["O", 0.3213, 0.6729, 0.0441], ["O", 0.8372, 0.5097, 0.758], ["O", 0.5311, 0.2927, 0.0692], ["O", 0.6227, 0.1061, 0.1297], ["O", 0.6292, 0.0627, 0.5584], ["O", 0.575, 0.7728, 0.7164], ["Si", 0.4675, 0.5811, 0.4674], ["Nb", 0.1712, 0.2694, 0.5564], ["O", 0.751, 0.7863, 0.8331], ["O", 0.9633, 0.8906, 0.0013], ["Si", 0.566, 0.4434, 0.7897], ["O", 0.058, 0.9983, 0.3045], ["Nb", 0.2494, 0.9617, 0.5956], ["Nb", 0.9081, 0.0272, 0.0172], ["Si", 0.5329, 0.6572, 0.6763], ["O", 0.3068, 0.5588, 0.8713], ["O", 0.9429, 0.0702, 0.6873], ["O", 0.6126, 0.9504, 0.8138], ["O", 0.0094, 0.6056, 0.674], ["Si", 0.1147, 0.3752, 0.0824], ["O", 0.4954, 0.7477, 0.1473], ["O", 0.423, 0.0918, 0.1688], ["O", 0.3059, 0.8703, 0.1044], ["Nb", 0.4392, 0.8321, 0.0115], ["O", 0.3986, 0.0082, 0.5963], ["O", 0.0125, 0.0919, 0.1186], ["O", 0.1088, 0.201, 0.2737], ["Si", 0.8405, 0.7938, 0.7386], ["O", 0.1037, 0.7453, 0.0878], ["Nb", 0.8349, 0.3397, 0.0547], ["O", 0.9855, 0.1007, 0.8963], ["O", 0.8614, 0.3139, 0.6827], ["Nb", 0.4942, 0.1432, 0.04], ["O", 0.5581, 0.6327, 0.5485], ["O", 0.9823, 0.3769, 0.0908], ["O", 0.1566, 0.9874, 0.7089], ["Si", 0.8226, 0.1737, 0.3997], ["Si", 0.2852, 0.6807, 0.9161], ["Nb", 0.4961, 0.1047, 0.5262], ["Nb", 0.2279, 0.7576, 0.1616], ["O", 0.7113, 0.1452, 0.3378], ["O", 0.957, 0.8017, 0.7958], ["O", 0.0746, 0.4239, 0.5882], ["Si", 0.1112, 0.5254, 0.6661], ["O", 0.2085, 0.5993, 0.6211], ["Si", 0.1728, 0.9491, 0.3396], ["Si", 0.3068, 0.6814, 0.6007], ["O", 0.7777, 0.0129, 0.9302], ["O", 0.1602, 0.2617, 0.0325], ["O", 0.8252, 0.2975, 0.4458], ["O", 0.3173, 0.2359, 0.2752], ["O", 0.8084, 0.8984, 0.6618], ["O", 0.4749, 0.25, 0.5642], ["O", 0.3059, 0.6366, 0.2393], ["O", 0.1978, 0.3305, 0.4147], ["Si", 0.6768, 0.0552, 0.8592], ["Nb", 0.9226, 0.354, 0.5508], ["O", 0.2757, 0.8098, 0.611], ["O", 0.8244, 0.6947, 0.6536], ["O", 0.8503, 0.3485, 0.8969], ["O", 0.7013, 0.4256, 0.0387], ["O", 0.675, 0.3727, 0.7723], ["O", 0.3576, 0.6531, 0.4822], ["O", 0.2724, 0.0266, 0.3075], ["Nb", 0.0763, 0.1084, 0.7772], ["O", 0.021, 0.2476, 0.506], ["Si", 0.0223, 0.1096, 0.2461], ["O", 0.1614, 0.7096, 0.8859], ["O", 0.1879, 0.8288, 0.2937], ["O", 0.7283, 0.1152, 0.7515], ["O", 0.1703, 0.9398, 0.4711], ["O", 0.94, 0.6445, 0.9656], ["O", 0.1558, 0.4694, 0.9995], ["O", 0.5026, 0.5893, 0.3404], ["Si", 0.366, 0.1141, 0.281], ["O", 0.5879, 0.5669, 0.7526], ["O", 0.3584, 0.7871, 0.8846], ["Si", 0.1993, 0.2921, 0.2902], ["O", 0.4017, 0.6553, 0.6872], ["Si", 0.8829, 0.5792, 0.6571], ["O", 0.2003, 0.1366, 0.8653], ["O", 0.0968, 0.2343, 0.7033], ["O", 0.3614, 0.1868, 0.9811], ["O", 0.2734, 0.344, 0.8741], ["O", 0.5063, 0.5013, 0.1148], ["Si", 0.6252, 0.8209, 0.8279], ["Nb", 0.4482, 0.6166, 0.1979], ["Si", 0.8045, 0.3856, 0.7826], ["Nb", 0.8065, 0.0464, 0.64], ["O", 0.2923, 0.3506, 0.6131], ["Nb", 0.0186, 0.7534, 0.9363], ["O", 0.8288, 0.1891, 0.0397], ["O", 0.4715, 0.3971, 0.7131], ["O", 0.47, 0.9723, 0.0006], ["O", 0.7754, 0.3008, 0.1913], ["O", 0.4476, 0.4558, 0.5047], ["O", 0.5676, 0.78, 0.9376], ["Nb", 0.7503, 0.1424, 0.1853], ["O", 0.5914, 0.1349, 0.9168], ["O", 0.1346, 0.4751, 0.7837], ["Si", 0.4206, 0.3667, 0.5979], ["O", 0.172, 0.3866, 0.2017], ["O", 0.4555, 0.101, 0.3796]]}, "structure_after_r2scan": {"lattice_angstrom": [[12.401, -0.022, 0.055], [-0.022, 12.069, 0.255], [0.055, 0.255, 12.438]], "sites_fractional": [["O", 0.8212, 0.0038, 0.1569], ["O", 0.9092, 0.1477, 0.3003], ["O", 0.2267, 0.1337, 0.5494], ["Si", 0.2134, 0.4667, 0.8752], ["O", 0.5316, 0.4418, 0.9109], ["Si", 0.2521, 0.2323, 0.9375], ["Si", 0.5761, 0.4174, 0.0319], ["O", 0.8717, 0.5104, 0.5459], ["O", 0.8414, 0.0965, 0.502], ["O", 0.3174, 0.6739, 0.0401], ["O", 0.8471, 0.507, 0.7545], ["O", 0.5372, 0.2943, 0.0724], ["O", 0.6215, 0.097, 0.1359], ["O", 0.6297, 0.0645, 0.5636], ["O", 0.5684, 0.7817, 0.7122], ["Si", 0.4753, 0.591, 0.4644], ["Nb", 0.1714, 0.2739, 0.5562], ["O", 0.737, 0.7744, 0.8372], ["O", 0.9577, 0.88, 0.0161], ["Si", 0.5693, 0.4431, 0.7869], ["O", 0.0603, 0.9901, 0.3044], ["Nb", 0.2476, 0.9629, 0.5967], ["Nb", 0.9068, 0.0224, 0.0236], ["Si", 0.536, 0.6625, 0.6695], ["O", 0.301, 0.5671, 0.8641], ["O", 0.9476, 0.0744, 0.6922], ["O", 0.6122, 0.9538, 0.8188], ["O", 0.011, 0.6167, 0.6597], ["Si", 0.1168, 0.3721, 0.0791], ["O", 0.4869, 0.7538, 0.1435], ["O", 0.4204, 0.0957, 0.1708], ["O", 0.2924, 0.8715, 0.0996], ["Nb", 0.4252, 0.835, 0.0069], ["O", 0.3969, 0.0075, 0.5988], ["O", 0.011, 0.0912, 0.1205], ["O", 0.1091, 0.1987, 0.2756], ["Si", 0.8321, 0.7901, 0.7487], ["O", 0.1004, 0.7309, 0.0995], ["Nb", 0.8371, 0.3384, 0.0485], ["O", 0.9901, 0.0922, 0.9005], ["O", 0.858, 0.311, 0.6747], ["Nb", 0.4968, 0.144, 0.0423], ["O", 0.5644, 0.6465, 0.5421], ["O", 0.9851, 0.3675, 0.0863], ["O", 0.1582, 0.9823, 0.714], ["Si", 0.8245, 0.1766, 0.3974], ["Si", 0.275, 0.6861, 0.9152], ["Nb", 0.4978, 0.1044, 0.5272], ["Nb", 0.2259, 0.7501, 0.1653], ["O", 0.7127, 0.1469, 0.3397], ["O", 0.9447, 0.7915, 0.8114], ["O", 0.0726, 0.4276, 0.5851], ["Si", 0.1096, 0.5306, 0.6588], ["O", 0.2125, 0.5974, 0.6111], ["Si", 0.1746, 0.9413, 0.3434], ["Si", 0.312, 0.6811, 0.5947], ["O", 0.7792, 0.0067, 0.9347], ["O", 0.1693, 0.2585, 0.0353], ["O", 0.831, 0.3052, 0.4343], ["O", 0.3166, 0.2382, 0.2797], ["O", 0.8056, 0.9042, 0.6766], ["O", 0.4764, 0.2514, 0.5638], ["O", 0.3108, 0.6229, 0.2362], ["O", 0.1933, 0.3361, 0.4115], ["Si", 0.6803, 0.0563, 0.8641], ["Nb", 0.9216, 0.3585, 0.5437], ["O", 0.2791, 0.8091, 0.6125], ["O", 0.8207, 0.6993, 0.6562], ["O", 0.8548, 0.338, 0.8909], ["O", 0.707, 0.4293, 0.0283], ["O", 0.678, 0.3712, 0.772], ["O", 0.3648, 0.6633, 0.476], ["O", 0.2748, 0.0216, 0.3112], ["Nb", 0.0824, 0.1048, 0.782], ["O", 0.0206, 0.2483, 0.5104], ["Si", 0.0232, 0.106, 0.2469], ["O", 0.1486, 0.7078, 0.8939], ["O", 0.1921, 0.8195, 0.2984], ["O", 0.7322, 0.1223, 0.7569], ["O", 0.1684, 0.935, 0.4746], ["O", 0.9321, 0.6273, 0.9852], ["O", 0.1533, 0.4703, 0.9927], ["O", 0.5122, 0.5964, 0.3381], ["Si", 0.367, 0.114, 0.285], ["O", 0.5945, 0.5689, 0.7438], ["O", 0.3416, 0.7999, 0.8807], ["Si", 0.198, 0.2934, 0.2901], ["O", 0.4059, 0.6478, 0.6795], ["Si", 0.8849, 0.5847, 0.6519], ["O", 0.2039, 0.1329, 0.8701], ["O", 0.1031, 0.2357, 0.7056], ["O", 0.3697, 0.1929, 0.9749], ["O", 0.2689, 0.3468, 0.8661], ["O", 0.517, 0.5062, 0.1113], ["Si", 0.6149, 0.82, 0.8271], ["Nb", 0.4539, 0.6155, 0.1974], ["Si", 0.8076, 0.3805, 0.7779], ["Nb", 0.8117, 0.0549, 0.6476], ["O", 0.2947, 0.3537, 0.6095], ["Nb", 0.0076, 0.742, 0.9515], ["O", 0.8262, 0.1833, 0.0404], ["O", 0.4745, 0.3947, 0.714], ["O", 0.465, 0.9775, 0.0002], ["O", 0.7751, 0.2992, 0.1851], ["O", 0.4551, 0.4631, 0.5065], ["O", 0.5479, 0.7749, 0.9315], ["Nb", 0.7489, 0.1363, 0.1875], ["O", 0.5994, 0.1384, 0.9235], ["O", 0.1279, 0.4817, 0.7792], ["Si", 0.4239, 0.3692, 0.5991], ["O", 0.1711, 0.3888, 0.1972], ["O", 0.4572, 0.1006, 0.381]]}, "run_times": ["r²SCAN and HSE06 on the channel's crystal in our DFT code (4 atoms): 11 s on 16 vCPUs (Intel Xeon).", "melt, quench and vibrations of the glass with PET-MAD, 6 runs (112 atoms): 2,250 to 2,415 s each on 4 vCPUs (AMD EPYC).", "r²SCAN relaxation of the glass in our DFT code, 6 runs (112 atoms): 151 to 645 s each on 16 vCPUs (AMD EPYC, Intel Xeon).", "levels of the glass in our DFT code, once with HSE06 and twice with dielectric-dependent PBE0, 6 runs (112 atoms): 336 to 1,456 s each on 16 vCPUs (AMD EPYC, Intel Xeon).", "melt and quench of the insulator on the channel with PET-MAD, 10 runs (289 atoms): 721 to 1,954 s each on 16 vCPUs (AMD EPYC, Intel Xeon).", "r²SCAN relaxation of the stack in our DFT code, 10 runs (379 atoms): 291 to 763 s each on 16 vCPUs (AMD EPYC, Intel Xeon)."]}